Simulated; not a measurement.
{"formula": "RbCa2ReN4", "space_group": "Pmn2_1", "property": "spin–orbit splittings at the band edges", "method": {"name": "r²SCAN with spin–orbit coupling", "program": "dft", "known_error": "In our tests on 11 semiconductors with no atom heavier than tellurium, r²SCAN's split-off energies were typically 5% under the measured ones (in Carrier and Wei, arXiv:cond-mat/0403409), while its gaps are usually too narrow, and its spin splittings have had only one test against measurement (Sakano et al., arXiv:1205.3005)."}, "notes": ["The bands, and so the gap, were made self-consistent with spin–orbit coupling, with no atom moved.", "Coordinates of k are in the reciprocal axes of the conventional cell.", "The remaining notes are on the crystal's structure and ground state.", "The gap in r²SCAN is typically 20 to 30% too narrow, by our tests."], "values": {"r²SCAN_gap_without_the_coupling_eV": 3.21, "r²SCAN_gap_with_the_coupling_eV": 3.2, "valence_top_at": "zone-boundary point k = (0, 0.5, 0)", "conduction_bottom_at": "near k = (0, 0.48, 0.4)", "valence_spin_splitting_meV": 0, "valence_spin_splitting_coefficient_α_eV_Å": "under 0.05", "conduction_spin_splitting_meV": 5}, "structure": {"cell": {"a": 8.399, "b": 5.857, "c": 5.873}, "sites": [["Rb", "2a", 0, 0.2059, 0], ["Ca", "4b", 0.247, 0.3044, 0.4943], ["Re", "2a", 0, 0.7949, 0.4787], ["N", "2a", 0, 0.1038, 0.5067], ["N", "2a", 0, 0.7289, 0.1764], ["N", "4b", 0.1784, 0.6761, 0.609]], "relaxed_in": "r²SCAN", "starting_structure": "a calculated one from the Alexandria database"}, "ground_state": {"method": "r²SCAN", "program": "dft", "energy_above_hull_meV_per_atom": 0, "magnetic_order": "none"}, "notes_on_the_results": {"notes": ["Without the coupling, neither edge is a threefold level that lies clear of the other bands, so no split-off energy is given.", "Spins at the valence edge: the band's two branches lie within 1 meV of each other. Near the zone-boundary point k = (0, 0.5, 0) they have no splitting that is linear in k, or one with a coefficient under 0.05 eV Å. The fit gives about 0.016, which is too small to be resolved here.", "Spins at the conduction edge: the band's two branches lie 4.9 meV apart. The edge lies 0.114 Å⁻¹ from the zone-boundary point k = (0, 0.5, 0.5), where time reversal makes them meet, and 24 meV lower than the band there. That is more than the splitting, so the edge has been moved by something else, and no linear coefficient describes it."]}, "run_times": {"this_property": ["r²SCAN+SOC single point with band energies (16 atoms, 36 k-points, with a search for the band edges over many further k-points): 50 s on 16 vCPUs (AMD EPYC)."]}}